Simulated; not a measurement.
{"formula": "Hf3ZrSi2", "space_group": "Fmm2", "property": "electric field gradients and quadrupole couplings", "method": {"name": "r²SCAN", "program": "dft", "known_error": "In our tests on 74 crystals, 83 quadrupole couplings of various elements lay typically 10% from the measured ones, and within 25% four times in five, though small ones can be far off."}, "notes": ["The gradients are for atoms at rest. Vzz is the tensor's principal value of largest size. A coupling is the size of eQVzz/h, for the isotope's tabulated quadrupole moment Q (Stone, IAEA, INDC(NDS)-0833, 2021). A site's number counts its element's sites in the structure's order.", "Spin–orbit coupling is left out, which can move the gradients at and beside Hf. In our tests it moved some heavy elements' by next to nothing, and Bi's in Bi₂Se₃ by over half."], "caution": "Some of these results are doubtful; see the notes after them.", "values": {"sites": {"Hf1": {"Vzz_1e21_V_per_m2": 6.51, "asymmetry": 0.85, "Vzz_axis": "along c (towards a neighbouring Zr)", "isotope": "177Hf", "quadrupole_coupling_size_MHz": 531, "highest_NQR_line_MHz": 105}, "Hf2": {"Vzz_1e21_V_per_m2": -5.9, "asymmetry": 0.65, "Vzz_axis": "along a", "isotope": "177Hf", "quadrupole_coupling_size_MHz": 481, "highest_NQR_line_MHz": 98.3}, "Zr": {"Vzz_1e21_V_per_m2": 2.96, "asymmetry": 0.57, "isotope": "91Zr", "quadrupole_coupling_size_MHz": 12.6, "highest_NQR_line_MHz": 3.58}, "Si": {"Vzz_1e21_V_per_m2": 4.42, "asymmetry": 0.02}}}, "structure": {"cell": {"a": 5.199, "b": 9.322, "c": 9.283}, "sites": [["Hf", "4a", 0, 0, 0], ["Hf", "8c", 0, 0.1572, 0.3436], ["Zr", "4a", 0, 0, 0.6869], ["Si", "8b", 0.25, 0.25, 0.0931]], "relaxed_in": "r²SCAN", "starting_structure": "a calculated one from the Open Quantum Materials Database"}, "ground_state": {"method": "r²SCAN", "program": "dft", "energy_above_hull_meV_per_atom": 3, "magnetic_order": "none"}, "notes_on_the_results": {"notes": ["At Zr and Si, a coarser mesh of k-points may change the gradient by up to a quarter, or by 0.04 × 10²¹ V/m² where it is small.", "Where the asymmetry is near 1, Vzz's sign and axis say little."]}, "run_times": {"this_property": ["r²SCAN single point with electric field gradients (6 atoms, 16×16×16 k-mesh): 37 s on 16 vCPUs (AMD EPYC).", "r²SCAN single point with electric field gradients (6 atoms, 12×12×12 k-mesh): 59 s on 4 vCPUs (AMD EPYC).", "Together these used 14 vCPU-minutes."]}}